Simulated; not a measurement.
{"formula": "Na2CaZrSi2O7F2", "space_group": "P2_1/c", "property": "point defect", "of": {"defect": "Li on Ca's site"}, "method": {"name": "r²SCAN supercell at one k-point, searched from several starting structures in PBEsol, corrected for its size, and set against HSE06's band edges", "program": "VASP 6.6.1, with our DFT code for the band edges and the permittivity, and pydefect 0.10.1 for the correction", "known_error": "Twenty-four acceptors' levels were 0.26 eV from measured ones on average, and mostly too deep, and localised holes were up to 0.8 eV too deep; formation energies were 0.5 eV off for Schottky and Frenkel pairs, nearly all in halides, and a like calculation of neutral oxygen vacancies was 0.8 eV off."}, "notes": ["Charges from +1 to −1 were calculated, in a supercell of 120 atoms whose images lie 12.4 Å apart. There, at one mean-value k-point, away from Γ, VASP relaxed nine defect structures with PBEsol, and then, with r²SCAN, the best at each charge that the defect held. A relaxation stops, often at its first step in the second functional, once it is predicted to gain under 4 meV more in the first or 8 meV in the second, and that gain is counted. One that runs out of steps may have up to 50 meV left. The size correction (after Kumagai and Oba) uses a static permittivity of 7.4 to 13.1 by axis.", "The remaining notes are on the crystal's structure and ground state.", "The gap in r²SCAN is typically 20 to 30% too narrow, by our tests."], "caution": "Some of these results are doubtful; see the notes after them.", "structure": {"cell": {"a": 7.276, "b": 10.495, "c": 10.018, "beta": 89.93}, "sites": [["Na", "4e", 0.1139, 0.0743, 0.1182], ["Na", "4e", 0.3721, 0.5648, 0.3781], ["Ca", "4e", 0.1278, 0.7017, 0.1076], ["Zr", "4e", 0.3735, 0.197, 0.3892], ["Si", "4e", 0.097, 0.1193, 0.6697], ["Si", "4e", 0.3457, 0.6203, 0.8345], ["O", "4e", 0.1253, 0.6507, 0.8382], ["O", "4e", 0.1343, 0.5194, 0.226], ["O", "4e", 0.1625, 0.143, 0.5156], ["O", "4e", 0.1666, 0.2363, 0.7648], ["O", "4e", 0.381, 0.0245, 0.2861], ["O", "4e", 0.4126, 0.6464, 0.9859], ["O", "4e", 0.4221, 0.7285, 0.7333], ["F", "4e", 0.1331, 0.611, 0.5168], ["F", "4e", 0.3742, 0.1267, 0.9879]], "relaxed_in": "r²SCAN", "starting_structure": "a measured one from the Crystallography Open Database"}, "values": {"host_band_gap_eV": 6.73, "stable_charges": [0, -1], "further_charges_may_be_stable": true, "transition_levels": [{"charges": "0/-1", "above_valence_band_eV": 2.08, "below_conduction_band_eV": 4.65, "kind": "hole localised at the defect"}], "formation_energy_with_fermi_level_at_valence_band_top_eV": {"0": 1.51, "-1": 3.59}, "formation_energy_with_fermi_level_in_mid_gap_eV": 0.22, "growth_for_these_energies": {"favours_the_defect": "most", "chemical_potentials_from_elements_at_0_K_eV": {"Li": -3.08, "Ca": -6.23}, "in_equilibrium_with": ["O₂ gas at 1000 K and 1 bar", "solid LiF from the Materials Project", "solid NaF from the Materials Project", "solid Li₂SiO₃ from the Materials Project", "solid ZrSiO₄ from the Materials Project", "solid NaLiZrSi₆O₁₅ from the Materials Project"]}, "unpaired_electrons": {"0": 1, "-1": 0}, "capture_of_a_carrier": {"charge_before": 0, "captures": "electron", "zero_phonon_line_eV": 4.65, "relaxation_energy_eV": 1.66, "mean_phonon_energy_meV": 77, "huang_rhys_factor": 21.5, "classical_barrier_to_nonradiative_capture_eV": 1.36, "emission_peak_if_radiative_eV": 3.0, "emission_width_at_300_K_eV": 0.88}}, "ground_state": {"method": "r²SCAN", "program": "our DFT code", "energy_above_hull_meV_per_atom": 0, "magnetic_order": "none"}, "notes_on_the_results": {"notes": ["Aligned by the mean electrostatic potential, HSE06's valence-band top lies 0.81 eV below r²SCAN's, and its conduction-band bottom 0.40 eV above r²SCAN's, whose gap is 5.53 eV with the supercell's settings. Unless it is said below, a deep level stays put while those edges move, so its depth changes by that edge's shift.", "At the level (0/−1) the hole is localised on a single O (one with 1 Li, 2 Na and 1 Si neighbours). Its energy is taken from the orbital that it empties, in the distorted cell with that orbital filled, since r²SCAN would spread it out, and moves with the valence-band top from r²SCAN to HSE06. It isn't known whether the defect can turn positive, since no starting structure put a second hole into the first one's distortion.", "At a charge of −1, it has 1 F at 1.93 Å and 3 O at 2.04 to 2.45 Å, where Ca had 1 F at 2.17 Å and 5 O at 2.25 to 2.59 Å (of which 2 O are now 3.07 Å away), and lies 0.3 Å off the site. At a charge of 0 the defect has the localised hole. 87% of its orbital is on one O, with 6% on another O nearby. The first O's bond to Si, of 1.58 Å, lengthens by 0.09 Å, its bond to Li, of 2.04 Å, lengthens by 0.40 Å, and its 2 bonds to Na, of 2.33 to 2.44 Å, lengthen by between 0.07 and 0.55 Å. The O moves 0.32 Å relative to those neighbours.", "At a charge of 0 the defect can capture an electron from the conduction-band bottom, which frees 4.65 eV. The atoms then move, by 3.9 amu^½ Å in mass-weighted distance, and give 1.66 eV to phonons, so the emission peaks at 3.00 eV. Of that relaxation, 0.46 eV is the correction for the cell's size, mostly for the ions' polarisation beyond it. The motion and its forces are only those within the cell. By the forces that set off that motion, the phonons' mean energy is 77 meV, and so the Huang–Rhys factor is 22. That makes the band 0.84 eV wide at half its height in the cold, and 0.88 eV at 300 K. The two states' parabolas cross 1.4 eV up, which is the classical barrier to capture without light. Any error in HSE06's gap passes into these energies. Stiff modes rule the phonons' mean energy, so the Huang–Rhys factor is a lower bound. The electron is taken from its band's edge, though by this method it first traps itself in this crystal, by 1.04 eV, which would lower the zero-phonon line by as much. In our tests in GaN, this method's emission peaks were 0.15 to 0.9 eV too low.", "By this method a hole also traps itself in the perfect crystal, by 1.36 eV, so no more than the rest of its depth binds it to the defect.", "F₂ and O₂ are taken as no richer than at 1000 K and 1 bar, and all else is at 0 K. With the Fermi level less than 3.15 eV below the conduction-band bottom its energy is below zero, so it would form until it had pushed the Fermi level back.", "Only the nearest neighbours are listed, so longer bonds may be left out. HSE06 often makes so wide a gap too narrow, by a few tenths of an eV or, in the widest, by over 2 eV, so levels may lie further from one edge or both than is given, and one just inside the true gap may be missed. The edges' error also passes into the formation energies of charged states, and of those with a shallow or localised carrier."]}, "run_times": {"this_property": ["Our DFT code, r²SCAN single point (60 atoms, 16 k-points): 8 s on 16 vCPUs (AMD EPYC).", "Our DFT code, HSE06 single point with band energies (60 atoms, 12 k-points, bands at 3 k-points): 5.2 min on 32 vCPUs (Intel Xeon).", "Our DFT code, r²SCAN single point with band energies (60 atoms, 36 k-points, bands at 4 k-points): 39 s on 16 vCPUs (Intel Xeon).", "Our DFT code, r²SCAN DFPT Γ-point phonons, permittivity and Born charges with their ground state (60 atoms, 16 k-points, further k-points of its own for the field's response): 7.2 min on 16 vCPUs (Intel Xeon).", "pydefect, finite-size charge corrections, 20 runs: 2 to 4 s each on 4 vCPUs, summing to 48 s.", "Its runs, timed or not, include those on the perfect crystal, and any on an element, but not those behind its hull of competing phases."]}}